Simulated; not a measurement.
{"formula": "Cs2SnGe3O9", "space_group": "P6_3/m", "property": "Bader charges", "method": {"name": "r²SCAN, with Bader's analysis of the density", "program": "our DFT code", "known_error": "In our tests on over 100 crystals, our DFT code's and VASP's mean charges of an element differed by 0.01 e in the median, and by about 0.3 e at most, in perchlorates, where our DFT code's match a calculation with all the electrons."}, "notes": ["A Bader charge is not an oxidation state: in a salt it's usually smaller, and in an alloy it also counts how the atoms share the space.", "Our own script averages the atoms' charges, and gives any maximum of the density on a bond between two like atoms of a non-metal or metalloid to those atoms.", "The values leave out spin–orbit coupling.", "The remaining notes are on the crystal's structure and ground state.", "The gap in r²SCAN is typically 20 to 30% too narrow, by our tests."], "structure": {"cell": {"a": 7.316, "c": 10.511}, "sites": [["Cs", "4f", "1/3", "2/3", 0.0592], ["Sn", "2b", 0, 0, 0], ["Ge", "6h", 0.3742, 0.2336, 0.25], ["O", "6h", 0.4951, 0.076, 0.25], ["O", "12i", 0.031, 0.2466, 0.6088]], "relaxed_in": "r²SCAN", "starting_structure": "a measured one from the Crystallography Open Database"}, "values": {"mean_charges_e": {"Cs": 0.89, "Sn": 2.7, "Ge": 2.48, "O": -1.32}, "mean_basin_volumes_Å3": {"Cs": 33.2, "Sn": 9.7, "Ge": 8.0, "O": 16.0}}, "ground_state": {"method": "r²SCAN", "program": "our DFT code", "energy_above_hull_meV_per_atom": 0, "magnetic_order": "none"}, "run_times": {"this_property": ["Our DFT code, r²SCAN single point with Bader charges (30 atoms, 100 k-points): 16 s on 16 vCPUs (AMD EPYC)."]}}